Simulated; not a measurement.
{"formula": "Y6P5S", "space_group": "C2/m", "property": "relaxed structure and formation energy", "method": {"name": "r²SCAN", "program": "dft", "known_error": "On compounds other than oxides and halides in our tests, it missed measured formation enthalpies by 0.06 eV per atom and volumes by 1.6% on average. Its competing phases and elements may have used any of our builds. Put on one zero, their energies agreed within 0.13 meV per atom in nine of ten, but about one magnetic run in fifty ended in another state."}, "notes": ["A learned potential took the relaxation's first steps, and DFT finished it. No distortion of lower symmetry was looked for, except any that an order of spins or orbitals brings, so the crystal may be unstable against one.", "The hull is built from a list of measured and predicted phases of these elements, in the same method. Most of those were relaxed by a learned potential and then loosely by DFT, which in a few left the potential's cell as it was.", "In our tests the cohesive energies of 22 transition metals missed by 0.4 eV per atom on average, and a compound carries its elements' errors in proportion.", "The states at the Fermi level are averaged over about 0.1 eV.", "A label such as Y1 counts that element's sites, in the structure's order.", "The formation energy is relative to hcp Y (ferromagnetic in r²SCAN, unlike the real metal; the moments lower that metal by about 40 meV per Y atom), black P (measured enthalpies usually start from red P or else from white P, which lies higher) and orthorhombic S₈.", "Our list of phases has no other structure of this formula, so none was compared."], "structure": {"cell": {"a": 6.927, "b": 11.998, "c": 6.93, "beta": 109.44}, "sites": [["Y", "4i", 0.247, 0, 0.7528], ["Y", "8j", 0.2472, 0.1687, 0.2476], ["P", "2a", 0, 0, 0], ["P", "4g", 0, 0.3345, 0], ["P", "4h", 0, 0.1669, 0.5], ["S", "2d", 0, 0.5, 0.5]], "relaxed_in": "r²SCAN", "before_relaxation": {"source": "a calculated one from the Alexandria database", "space_group": "C2/m", "cell": {"a": 6.929, "b": 11.993, "c": 6.931, "beta": 109.45}, "sites": [["Y", "4i", 0.2471, 0, 0.7527], ["Y", "8j", 0.2473, 0.1686, 0.2477], ["P", "2a", 0, 0, 0], ["P", "4g", 0, 0.3344, 0], ["P", "4h", 0, 0.1669, 0.5], ["S", "2d", 0, 0.5, 0.5]]}}, "values": {"formation_energy_eV_per_atom": -1.995, "energy_above_hull_meV_per_atom": 0, "cohesive_energy_eV_per_atom": 5.71, "band_gap_eV": 0.0, "states_at_fermi_level_per_eV_per_atom": 0.16, "unenhanced_sommerfeld_coefficient_mJ_per_K2_per_mol_of_atoms": 0.38, "density_g_per_cm3": 4.41, "volume_Å3_per_atom": 22.63, "magnetic_order": "none", "dimensions_of_bonding": 3, "is_polar": false, "nearest_neighbours_Å": {"Y–P": 2.79, "Y–S": 2.86}, "neighbours": {"Y1": "5 P (1 at 2.79, 2 at 2.82 and 2 at 2.83 Å) and 1 S at 2.86 Å [YP₅S octahedron]", "Y2": "5 P (1 at 2.81, 1 at 2.82 and 3 at 2.83 Å) and 1 S at 2.86 Å [YP₅S octahedron]", "P1": "6 Y (2 at 2.79 and 4 at 2.83 Å)", "P2": "6 Y (2 at 2.81, 2 at 2.82 and 2 at 2.83 Å)", "P3": "6 Y (2 at 2.82 and 4 at 2.83 Å)", "S": "6 Y at 2.86 Å"}, "shortest_distances_of_other_pairs_Å": {"Y–Y": 3.96}, "lowest_mixture_of_other_formulas": [{"formula": "Y5P4S", "space_group": "I4/m", "share_of_atoms": 0.833, "formation_energy_eV_per_atom": -2.014, "structure_is_from": "Alexandria"}, {"formula": "YP", "space_group": "Fm-3m", "share_of_atoms": 0.167, "formation_energy_eV_per_atom": -1.872, "structure_is_from": "the Materials Project"}], "energy_above_that_mixture_meV_per_atom": -4}, "notes_on_the_results": {"notes": ["Through its 5 P and 1 S, each Y shares edges with 12 Y, and corners with 6 Y (Y–P/S–Y 178 to 180°).", "The relaxed crystal is itself among the listed phases, one from Alexandria.", "No lower state came from starting with parallel spins."]}, "run_times": {"relaxation_and_ground_state": ["The learned potential PET-MAD, first guess at the structure, which DFT may not use (12 atoms): 8 s on 4 vCPUs (AMD EPYC).", "r²SCAN single point, 2 runs (12 atoms): 13 s (5×5×5 k-mesh, light settings) and 15 s (36 k-points, spin-polarised) on 4 vCPUs (AMD EPYC).", "r²SCAN single point, 3 runs (12 atoms): from 8 s (7×7×7 k-mesh) to 10 s (5×5×5 k-mesh, spin-polarised, light settings) on 16 vCPUs (AMD EPYC), summing to 27 s.", "r²SCAN relaxation, 2 runs (12 atoms, 4 steps): 10 s (135 k-points) and 12 s (7×7×7 k-mesh) on 16 vCPUs (AMD EPYC).", "r²SCAN single point with band energies (12 atoms, 192 k-points, bands at 272 k-points): 16 s on 16 vCPUs (AMD EPYC).", "Together these used 20 vCPU-minutes."]}}